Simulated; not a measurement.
{"formula": "MnCo2Zn2", "space_group": "R-3m", "property": "plasma frequency and Fermi velocity", "method": {"name": "r²SCAN", "program": "The DFT code and BoltzTraP2 26.3.1", "known_error": "In our tests on 28 metals, its plasma frequencies missed the measured ones by 13% in the median and were mostly too high, most of all in the magnets Fe and FeSn, at 1.7 and 2.6 times the measured."}, "notes": ["BoltzTraP2 interpolated the bands from 1024 irreducible k-points. The sums over the Fermi surface are at 300 K, without spin–orbit coupling. The plasma frequency is Drude's, unscreened. All electrons are taken to have one mean free path λ, which isn't calculated. Correlations that make electrons heavier are left out.", "These are the figures of the magnetic order that is given, and can change much with that order.", "The remaining notes are on the crystal's structure and ground state.", "r²SCAN puts the magnetic metals Cr, Fe and Co too low in energy beside many of their compounds, so one that has been made can seem unstable, most of all where that element is among its competing phases.", "r²SCAN can give a metal moments that are too large, or that the real one lacks, and can choose the wrong order."], "values": {"plasma_frequency_eV": 5.9, "rms_fermi_velocity_1e5_m_per_s": 5.92, "resistivity_times_mean_free_path_1e-16_ohm_m2": 9.92, "lowest_plasma_frequency_eV": 5.52, "highest_plasma_frequency_eV": 6.07, "resistivity_times_mean_free_path_along_best_axis_1e-16_ohm_m2": 8.68, "resistivity_times_mean_free_path_along_worst_axis_1e-16_ohm_m2": 13.9, "spin_polarisation_of_current_percent": 70}, "structure": {"cell": {"a": 4.097, "c": 12.625}, "sites": [["Mn", "3a", 0, 0, 0], ["Co", "6c", 0, 0, 0.4041], ["Zn", "6c", 0, 0, 0.208]], "relaxed_in": "r²SCAN", "starting_structure": "a calculated one from the Alexandria database"}, "ground_state": {"method": "r²SCAN", "program": "dft", "energy_above_hull_meV_per_atom": 52, "magnetic_order": "ferromagnetic"}, "notes_on_the_results": {"notes": ["The plasma frequency is 6.07 eV in the ab plane and 5.52 along c, with a root mean square of 5.90.", "The resistivity times λ is 8.68 × 10⁻¹⁶ Ω m² in the ab plane and 13.9 along c, with a harmonic mean of 9.92.", "The mean plasma frequency is 5.44 eV for the majority spin and 2.28 eV for the minority spin, which add in squares. In these sums the two spins have 0.18 and 0.29 states per eV and atom, with root-mean-square velocities of 8.83 and 2.91 × 10⁵ m/s. With one relaxation time, the current's spin polarisation is 70%, in favour of the majority spin."]}, "run_times": {"this_property": ["r²SCAN single point with band energies (5 atoms, 1,600 k-points, bands at 146 k-points, spin-polarised): 16 s on 4 vCPUs (AMD EPYC).", "r²SCAN single point with band energies, 5 runs (5 atoms, 1,600 k-points, spin-polarised): from 12 s (bands at 320 k-points) to 15 s (bands at 512 k-points) on 16 vCPUs (AMD EPYC), summing to 68 s.", "BoltzTraP2, band interpolation and Boltzmann transport, 3 runs (5 atoms, 8 bands): from 18 s (146 irreducible k-points) to 20 s (1,024 irreducible k-points) on 4 vCPUs (AMD EPYC), summing to 57 s.", "Together these used 23 vCPU-minutes."]}}